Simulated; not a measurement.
{"formula": "Nb14IrPt", "space_group": "Cmmm", "property": "plasma frequency and Fermi velocity", "method": {"name": "r²SCAN", "program": "The DFT code and BoltzTraP2 26.3.1", "known_error": "In our tests on 28 metals, its plasma frequencies missed the measured ones by 13% in the median and were mostly too high, most of all in the magnets Fe and FeSn, at 1.7 and 2.6 times the measured."}, "notes": ["BoltzTraP2 interpolated the bands from 2316 irreducible k-points. The sums over the Fermi surface are at 300 K, without spin–orbit coupling. The plasma frequency is Drude's, unscreened. All electrons are taken to have one mean free path λ, which isn't calculated. Correlations that make electrons heavier are left out."], "structure": {"cell": {"a": 6.626, "b": 9.27, "c": 9.112}, "sites": [["Nb", "2a", 0, 0, 0], ["Nb", "2b", 0.5, 0, 0], ["Nb", "4e", 0.25, 0.25, 0], ["Nb", "4f", 0.25, 0.25, 0.5], ["Nb", "8n", 0, 0.249, 0.2557], ["Nb", "8o", 0.2538, 0, 0.2553], ["Ir", "2c", 0.5, 0, 0.5], ["Pt", "2d", 0, 0, 0.5]], "relaxed_in": "r²SCAN", "starting_structure": "a calculated one from the Alexandria database"}, "values": {"plasma_frequency_eV": 5.14, "rms_fermi_velocity_1e5_m_per_s": 4.67, "resistivity_times_mean_free_path_1e-16_ohm_m2": 9.52, "lowest_plasma_frequency_eV": 4.55, "highest_plasma_frequency_eV": 5.78, "resistivity_times_mean_free_path_along_best_axis_1e-16_ohm_m2": 7.75, "resistivity_times_mean_free_path_along_worst_axis_1e-16_ohm_m2": 12.2}, "ground_state": {"method": "r²SCAN", "program": "dft", "energy_above_hull_meV_per_atom": 43, "magnetic_order": "none"}, "notes_on_the_results": {"notes": ["The plasma frequency is 5.78 eV along a, 5.02 along b and 4.55 along c, with a root mean square of 5.14. On their own k-mesh, these sums have 0.81 states per eV and atom at the Fermi level.", "The resistivity times λ is 7.75 × 10⁻¹⁶ Ω m² along a, 9.60 along b and 12.2 along c, with a harmonic mean of 9.52."]}, "run_times": {"this_property": ["r²SCAN single point with band energies, 12 runs (16 atoms, 144 k-points): from 8 s (bands at 55 k-points) to 96 s (bands at 320 k-points) on 16 vCPUs, summing to 8.4 min.", "BoltzTraP2, band interpolation and Boltzmann transport, 5 runs (16 atoms, 15 bands): from 4 s (55 irreducible k-points) to 32 s (2,316 irreducible k-points) on 4 vCPUs (Intel Xeon), summing to 59 s.", "Together these used 2.3 vCPU-hours."]}}